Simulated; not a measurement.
{"step": "AlH(CH2CHCH2)* → AlH* + CH2CHCH2*", "face": "IrAl(110)", "about": "Part of a network of reactions for the thermal atomic layer deposition of IrAl on itself. The slab was cut from the crystal at rev-vdW-DF2's lattice (a = 3.006 Å), and is 6.5 Å thick, with its lowest 50% of atoms held and Al and Ir outermost. In rev-vdW-DF2 it had the lowest surface energy, by only 1 to 3%, of 8 endings of 5 low-index faces that aren't polar, each in its smallest cell, at chemical potentials midway between those of the film's equilibria with its two neighbouring solids. In rev-vdW-DF2's tests of this slab with Cl, CO and an adatom, a finer k-mesh than the energies' moved an energy of adsorption by up to 0.04 eV (2.2%), a wider cell (where the site was the same) by 0.02 eV (1.0%), and more held layers by 0.08 eV (4.1%), where the percentages are of those energies' mean size.", "method": "Plane-wave PAW DFT in our DFT code. rev-vdW-DF2 made the structures and vibrations, from starts that learned potentials proposed, and r²SCAN+rVV10, optB88-vdW and RPBE are single points on those structures. optB88-vdW is close kin to rev-vdW-DF2, so their agreement shows little, and RPBE has no dispersion, so it binds large fragments too weakly. A star marks what is adsorbed. Each fragment is alone in its cell on a clean face, where a film that grows is crowded and rough. Energies are electronic, with no zero-point energy unless they say so. The slab is Al32Ir32, with its lowest 32 atoms held, in a cell of 1.02 nm² by 22.5 Å, with a dipole correction. Its k-mesh is 2×2 shifted for structures and 3×3 for energies, which are extrapolated from a Gaussian smearing of 0.2 eV. Each energy had a search for lower electronic states. rev-vdW-DF2's also tested for a magnet, and the other methods have spin only where it found one. Wavenumbers are with the slab held still, so by the reduced mass the stretch of a bond to one of its atoms is too low, by up to about half where that atom is much the lighter. Reactants and products are each at their lowest found, and apart, from runs that aren't among those timed here. Atoms count as bonded within 1.22 times the sum of their covalent radii plus 0.1 Å, and hollows of different stacking aren't told apart.", "search": "The learned potential PET-MAD began 32 scans, and refined the lowest, which it also tried at 24 other places. Another learned potential climbed from 32 copies of the lowest tops. DFT tried 2 of the lowest paths, and a lower one may exist. Moves between sites and conformers are taken to be faster than the step. One calculator jumped between all these structures, which is the likely cause of any warning on its trajectory's energy.", "known_errors": ["Against 15 barriers of small molecules on Ru, Rh, Ir and NiAl, derived from measurements (three are those of functionals that match molecular beams, one of them RPBE), the mean absolute error was 0.41 eV (46% of the mean size) in rev-vdW-DF2, 0.50 (55%) in r²SCAN+rVV10, 0.35 (39%) in optB88-vdW and 0.16 (18%) in RPBE. On average rev-vdW-DF2 put the 7 from the gas 0.56 eV (77%) too low, the 5 splittings on the surface 0.29 eV (31%) too low and the 3 recombinations 0.28 eV (22%) too high. In rev-vdW-DF2, 29 differences between them of over 0.2 eV (0.87 on average) were 58% off, and 86% had the right sign. So rev-vdW-DF2 missed our pass mark (0.2 eV and 25%, with differences under 50% off and 85% right in sign). RPBE met it. Trends between faces are barely tested. No measured case had a halogen, a precursor or a large ligand, or was on Mo or a silicide.", "In all 26 whole reactions that were checked against tabulated enthalpies (of metal halides, carbonyls and RuO₄), all four methods put the way from the gaseous precursor to the film too far uphill, by a mean 1.6 to 1.9 eV a molecule (47% to 57% of the mean size). Their spread doesn't show this error, and how it's shared among the steps is unknown.", "A random 162 steps were searched again on PET-MAD alone, about three times as hard and from another seed. In rev-vdW-DF2 its top was over 0.1 eV lower (about 14% of a typical barrier) in 24, and that much higher in 11. Only 10 of the lower ones were converged saddles that lead to the products, and those were at most 0.5 eV lower.", "As a test of the program alone, VASP made r²SCAN+rVV10 single points on the same structures for 1099 steps of smaller fragments without spin. Its barriers differed from our DFT code's by a mean 0.004 eV (0.6% of their mean size), and by at most 0.03."], "outcome": "The top is a saddle that was converged on DFT's forces, with a negative curvature along its mode. DFT relaxations from its two sides gave the structures before and after it. Those could stop at 0.05 eV/Å, so either may be a shelf and no true minimum.", "top_above_the_reactants_eV": {"rev-vdW-DF2": 0.52, "r²SCAN+rVV10": 0.6, "optB88-vdW": 0.49, "RPBE": 0.6, "range": "0.11 eV, 20% of their mean size (0.11 eV without RPBE)"}, "reaction_energy_eV": {"rev-vdW-DF2": -0.23, "r²SCAN+rVV10": -0.16, "optB88-vdW": -0.26, "RPBE": -0.27, "range": "0.11 eV, 48% of their mean size (0.10 eV without RPBE)", "signs": "agree"}, "rates": {"about": "By transition-state theory, at kT/h over the highest in free energy of the top and the two sides, with no tunnelling, diffusion or count of equivalent paths. Where two fragments meet, a constant is per site, and is to be multiplied by both coverages. The adsorbate's atoms vibrate harmonically on a rigid slab, with imaginary modes and those under 50 cm⁻¹ raised to that, which understates the entropy of what is loosely bound.", "°C": [200, 300, 400], "forward": {"rev-vdW-DF2_zero_point_change_to_the_top_eV": -0.04, "rev-vdW-DF2_prefactor_over_the_top_at_300_°C_per_s": "4.6e+12", "log10_rate_constant_per_s": {"rev-vdW-DF2": [7.5, 8.4, 9.1], "r²SCAN+rVV10": [6.7, 7.8, 8.5], "optB88-vdW": [7.8, 8.7, 9.3], "RPBE": [6.7, 7.8, 8.5], "range": [1.1, 0.9, 0.8], "range_without_RPBE": [1.1, 0.9, 0.8]}}, "backward": {"rev-vdW-DF2_zero_point_change_to_the_top_eV": -0.04, "rev-vdW-DF2_prefactor_over_the_top_at_300_°C_per_s": "2.1e+12", "log10_rate_constant_per_s": {"rev-vdW-DF2": [4.7, 6.0, 7.0], "r²SCAN+rVV10": [4.7, 6.1, 7.0], "optB88-vdW": [4.8, 6.1, 7.1], "RPBE": [3.5, 5.1, 6.2], "range": [1.3, 1.0, 0.9], "range_without_RPBE": [0.1, 0.1, 0.1]}}}, "in_rev-vdW-DF2": {"apart": {"AlH(CH2CHCH2)*": "Al to 1 Al and 2 Ir; C to 1 Ir (×2); H to 1 Ir", "AlH*": "Al to 2 Al and 2 Ir", "CH2CHCH2*": "C to 1 Ir (×3)"}, "along_the_path": {"before": {"eV_against_the_top_on_the_structures_mesh": -0.26, "parting_Al1–C2_Å": 2.19, "bonded": "Al to 2 Al and 2 Ir; C to 1 Al; C to 1 Ir (×2)"}, "top": {"eV_against_the_top_on_the_structures_mesh": 0.0, "parting_Al1–C2_Å": 2.92, "bonded": "Al to 2 Al and 2 Ir; C to 1 Al; C to 1 Ir (×2)"}, "after": {"eV_against_the_top_on_the_structures_mesh": -0.69, "parting_Al1–C2_Å": 4.12, "bonded": "Al to 2 Al and 2 Ir; C to 1 Ir (×3)"}}, "at_the_top": {"bonds_to_the_slab_Å": {"Al1–Ir(s)": [2.46, 2.47], "Al1–Al(s)": [2.75, 2.92], "C2–Al(s)": [2.14], "C5–Ir(s)": [2.23], "C7–Ir(s)": [2.21]}, "own_bonds_Å": {"C2–C5": 1.49, "C5–C7": 1.43, "Al1–H10": 1.59}, "bader_charge_e": 0.54, "bader_charges_e": {"Al1": 1.93, "C2": -0.54, "C5": -0.1, "C7": -0.14}, "work_function_eV": {"clean": 5.22, "with_it": 4.72}, "d_band_centre_of_the_bonded_atoms_when_clean_eV": -1.69, "largest_move_of_a_slab_atom_Å": 0.15, "wavenumbers_cm-1": "134i 123 144 168 185 300 338 374 434 446 473 477 550 799 884 919 961 963 1003 1145 1169 1320 1381 1426 1853 2844 2907 2980 2989 3055", "structure_Å": "Al1 0.00 0.00 1.77; C2 2.42 -1.61 2.00; H3 1.95 -1.06 2.83; H4 3.51 -1.46 2.10; C5 2.08 -3.06 1.94; H6 1.06 -3.31 2.28; C7 3.05 -4.10 2.00; H8 2.73 -5.08 2.38; H9 4.07 -3.84 2.31; H10 -0.06 0.05 3.36; Al(s) -1.86 1.25 -0.09; Al(s) 1.73 -1.20 0.01; Ir(s) -0.92 -1.21 -0.17; Ir(s) 0.80 1.27 -0.18; Ir(s) 2.56 -3.76 -0.12"}}, "run_times": ["a search for a fragment's poses with the learned potential PET-MAD (74 atoms): 395 s on 16 vCPUs (AMD EPYC).", "a search for a step's saddles with the learned potential PET-MAD (74 atoms): 595 s on 16 vCPUs (AMD EPYC).", "rev-vdW-DF2 search for a saddle and its ends in our DFT code, with the learned potential PET-MAD choosing the steps (74 atoms): 338 s on 16 vCPUs (Intel Xeon).", "rev-vdW-DF2 relaxation of a slab in our DFT code (64 atoms): 18 s on 16 vCPUs (AMD EPYC).", "rev-vdW-DF2 single point on a slab in our DFT code, with a search for lower electronic states, 3 runs (64 to 74 atoms): 18 to 493 s each on 16 vCPUs (AMD EPYC, Intel Xeon).", "r²SCAN+rVV10 single point on a slab in our DFT code, with a search for lower electronic states, 2 runs (64 to 74 atoms): 67 to 92 s each on 16 vCPUs (AMD EPYC).", "optB88-vdW single point on a slab in our DFT code, with a search for lower electronic states, 2 runs (64 to 74 atoms): 24 to 360 s each on 16 vCPUs (AMD EPYC, Intel Xeon).", "RPBE single point on a slab in our DFT code, with a search for lower electronic states, 2 runs (64 to 74 atoms): 18 to 32 s each on 16 vCPUs (AMD EPYC, Intel Xeon).", "searches for saddles and their ends with a learned potential, and not DFT (74 atoms): 15 s on one shared H100.", "rev-vdW-DF2 force constants of an adsorbate by finite differences in our DFT code, 2 runs (74 atoms): 359 to 470 s each on 16 vCPUs (AMD EPYC, Intel Xeon)."]}